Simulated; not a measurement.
{"formula": "SrZrF6", "space_group": "Cmme", "property": "lattice thermal conductivity", "of": {"temperature_K": 300}, "method": {"name": "harmonic phonons by finite displacements in r²SCAN", "program": "Our DFT code for the forces and phonopy 4.13 for the interpolation, with our own scripts for the force constants and sums", "known_error": "In our tests of r²SCAN, 11 of 136 crystals with a measured structure had an imaginary mode, and in 7 crystals whose lowest mode was at 20i to 73i cm⁻¹, VASP's lay within 9 cm⁻¹ of it."}, "notes": ["The remaining notes are on the crystal's structure and ground state.", "The gap of a halide in r²SCAN is typically 25 to 35% too narrow, by our tests."], "caution": "Some of these results are doubtful; see the notes after them.", "structure": {"cell": {"a": 7.55, "b": 10.946, "c": 5.332}, "sites": [["Sr", "4g", 0, 0.25, 0.4531], ["Zr", "4a", 0.25, 0, 0], ["F", "8m", 0, 0.0764, 0.1543], ["F", "16o", 0.1888, 0.1281, 0.7385]], "relaxed_in": "r²SCAN", "starting_structure": "a calculated one from the Materials Project"}, "values": {"conductivity_W_per_m_K": null}, "ground_state": {"method": "r²SCAN", "program": "our DFT code", "energy_above_hull_meV_per_atom": 0, "magnetic_order": "none"}, "notes_on_the_results": {"notes": ["No conductivity was calculated, since the Boltzmann equation needs every phonon to be real.", "There are imaginary modes at 1 of the 6 wavevectors that were calculated. The lowest calculated mode is 20i cm⁻¹ at Γ. It has 100% of its kinetic energy on F. F moves furthest. So the crystal would probably distort at 0 K, unless zero-point motion prevents it. Heat can make such a structure stable, which harmonic phonons can't show."]}, "run_times": {"this_property": ["Our DFT code, r²SCAN single point, 15 runs (16 atoms, 64 k-points): 11 to 33 s each on 4 vCPUs (AMD EPYC), summing to 6.1 min.", "Our DFT code, r²SCAN single point, 45 runs (32 atoms, 32 k-points): 11 to 19 s each on 16 vCPUs (AMD EPYC), summing to 11 min.", "Our DFT code, r²SCAN DFPT permittivity and Born charges with their ground state (16 atoms, 54 k-points, further k-points of its own for the field's response): 13 s on 16 vCPUs (AMD EPYC).", "phonopy, phonon spectrum and thermal properties from given force constants (16 atoms): 4 s on 4 vCPUs (AMD EPYC).", "phonopy, phonon density of states from given force constants (16 atoms): 3 s on 4 vCPUs (AMD EPYC).", "Together these used 3.4 vCPU-hours."]}}